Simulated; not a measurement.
{"material": "amorphous Al₆₃Si₃₁Ca₆ oxynitride with 49% N", "family": "silicate glasses and oxynitrides", "design": {"base": "Al", "second": "Ca", "second_percent": 6, "third": "Si", "third_percent": 31, "fourth": null, "fourth_percent": 0, "nitrogen": 49}, "nominal_atomic_percent": {"Al": 27.33, "Ca": 2.6, "N": 27.74, "O": 28.88, "Si": 13.45}, "method": "One cell of this glass, which learned potentials quenched from the melt and DFT then relaxed. One cell's values scatter about the glass's. Springs kept the hot anions from pairing. So fast a quench leaves more disorder than a real glass has, and the composition may really crystallise or unmix. VASP then calculated the cells in r²SCAN+rVV10 at one k-point, without spin. A cell counts as relaxed if no force is over 0.15 eV/Å. A learned potential proposes how the ions follow a strain or a field, and directions in which it slides are pinned. That can leave one cell's modulus a fifth too high. The moduli are Voigt's averages, an upper bound. Neighbours are counted within 1.32 times the cation's usual distance to its three nearest anions, and their means are over the cations. The mean bond length averages each kind of bond's median. The formation energy is from the elements' crystals and molecules, whose runs had their own cutoff and k-meshes, with no correction. The electrons' responses are plain r²SCAN's. The spectrum is of independent electrons on a finer mesh, with the empty bands raised by HSE06's shift. Tauc's line is fitted where α is 30,000 to 200,000 per cm, and no gap is given where it ends well below the cells' lowest transitions. The index is at 633 nm, from ε∞ in a finite field, with that spectrum's dispersion.", "check_against_measurements": {"summary": "Against measurements on dense films and bulk glasses of oxides and oxynitrides, this method's mean error, and its root-mean-square error in a change, were: density 1% low and 5% (45 cases); Young's modulus 18% low and 21% (29 cases); index 1% high and 3% (34 cases); dielectric constant κ 3% low and 37% (76 cases); Tauc gap 13% low and 23% (31 cases, and 1 with no value). Over amorphous materials of all sorts, they were 1% high and 2% for 50 bond lengths, and 1% high and 13% for 53 coordination numbers. No formation energy or thermal conductivity was compared.", "properties": {"density": {"bar": "met", "least_change_taken_as_resolved": "12%"}, "Young's modulus": {"bar": "missed, with an error in a change of 21% (23% among films), against a bar of 11% and 64% for predicting no change", "least_change_taken_as_resolved": "26%"}, "refractive index": {"bar": "missed, with an error in a change of 4.1% among films, against a bar of 3.5% and 19% for predicting no change", "least_change_taken_as_resolved": "7%"}, "dielectric constant κ": {"bar": "missed, with an error in a change of 37% (45% among films), against a bar of 15% and 90% for predicting no change", "least_change_taken_as_resolved": "57%"}, "Tauc gap": {"bar": "missed, with an error in a change of 23%, against a bar of 9% and 39% for predicting no change", "least_change_taken_as_resolved": "26%"}, "mean bond length": {"bar": "missed, with an error in a change of 2.7% among films, against a bar of 2% and 22% for predicting no change", "least_change_taken_as_resolved": "4%"}, "mean coordination number": {"bar": "missed, with an error in a change of 13% (15% among films), against a bar of 10% and 69% for predicting no change", "least_change_taken_as_resolved": "17%"}}}, "atoms_in_the_cell": {"Al": 28, "Ca": 3, "N": 28, "O": 29, "Si": 13}, "density_g_per_cm3": 3.055, "youngs_modulus_gpa": 183.257, "mean_coordination": 4.273, "mean_bond_length_angstrom": 1.864, "formation_energy_ev_per_atom": -2.213, "bulk_modulus_gpa": 131.021, "shear_modulus_gpa": 72.326, "failures": [], "structure_from_the_learned_potential": {"cubic_cell_side_angstrom": 10.444, "positions_angstrom": {"Al": [[10.402, 2.53, 3.396], [0.835, 10.154, 5.124], [7.368, 8.814, 8.911], [2.13, 4.664, 3.969], [7.896, 9.352, 2.74], [0.608, 6.56, 7.182], [2.493, 8.885, 1.338], [2.661, 8.525, 8.432], [4.557, 2.831, 3.25], [1.536, 3.362, 1.272], [5.393, 7.811, 7.525], [4.506, 5.645, 5.005], [6.884, 9.671, 5.495], [2.2, 6.012, 0.897], [0.09, 0.305, 1.143], [9.653, 5.581, 4.507], [1.811, 7.635, 5.127], [7.125, 7.127, 0.454], [0.02, 7.752, 10.105], [8.836, 6.404, 8.619], [10.397, 7.974, 2.637], [8.317, 7.687, 6.005], [8.501, 3.42, 7.985], [3.931, 10.046, 3.936], [7.389, 6.936, 3.612], [4.987, 7.415, 2.458], [6.281, 2.064, 6.572], [4.297, 5.343, 8.15]], "Ca": [[7.301, 3.433, 1.714], [5.385, 10.264, 1.072], [3.863, 2.443, 9.275]], "N": [[1.65, 10.362, 1.911], [4.402, 1.524, 6.563], [8.015, 8.617, 4.433], [9.841, 3.56, 9.315], [7.816, 5.117, 7.892], [7.19, 2.097, 8.125], [5.924, 7.684, 9.452], [5.334, 6.079, 6.67], [4.101, 6.469, 1.019], [10.263, 10.413, 6.778], [7.609, 1.008, 5.492], [1.133, 7.539, 1.213], [10.349, 0.73, 9.719], [0.985, 4.711, 7.314], [0.198, 6.254, 9.118], [6.698, 8.116, 2.019], [7.027, 8.649, 7.064], [8.578, 7.754, 9.901], [4.077, 1.077, 2.839], [0.397, 4.092, 4.509], [6.749, 5.457, 1.008], [7.918, 5.955, 5.218], [3.519, 9.016, 10.284], [9.558, 2.753, 6.584], [3.749, 3.868, 4.664], [10.371, 2.32, 1.426], [2.643, 10.001, 5.267], [3.454, 6.844, 8.743]], "O": [[9.267, 6.592, 3.022], [0.892, 8.918, 9.036], [4.775, 4.538, 9.674], [1.849, 7.828, 6.885], [9.501, 9.407, 1.905], [4.714, 3.888, 1.84], [1.812, 2.464, 3.017], [1.775, 4.505, 10.251], [3.648, 3.889, 7.437], [8.63, 2.745, 3.5], [5.562, 6.416, 3.792], [5.593, 1.759, 10.426], [0.391, 6.55, 5.346], [8.115, 2.035, 0.164], [9.456, 7.398, 7.254], [5.343, 9.675, 4.811], [1.871, 2.466, 6.103], [7.081, 10.273, 9.77], [2.689, 2.148, 0.704], [2.26, 0.213, 7.948], [0.754, 8.666, 4.08], [1.881, 4.882, 2.226], [10.231, 1.036, 4.504], [2.881, 6.322, 4.523], [3.769, 8.696, 2.69], [6.199, 2.632, 3.7], [4.171, 9.183, 7.417], [6.384, 3.73, 6.04], [7.329, 0.546, 2.721]], "Si": [[0.64, 4.654, 8.992], [6.942, 1.435, 9.61], [3.449, 2.94, 6.135], [7.463, 1.687, 3.881], [6.922, 5.199, 6.466], [2.59, 1.272, 2.107], [0.58, 10.413, 8.335], [5.15, 5.029, 0.757], [9.335, 1.203, 6.01], [0.572, 3.523, 6.185], [9.716, 2.23, 10.283], [4.318, 7.545, 10.027], [3.448, 0.058, 6.686]]}}, "structure_relaxed_by_dft": {"cubic_cell_side_angstrom": 10.446, "positions_angstrom": {"Al": [[10.401, 2.519, 3.411], [0.826, 10.152, 5.133], [7.379, 8.813, 8.915], [2.124, 4.707, 4.006], [7.889, 9.349, 2.738], [0.622, 6.56, 7.172], [2.489, 8.888, 1.332], [2.663, 8.561, 8.434], [4.549, 2.838, 3.242], [1.527, 3.371, 1.298], [5.377, 7.805, 7.553], [4.528, 5.649, 5.01], [6.87, 9.66, 5.496], [2.196, 6.01, 0.93], [0.075, 0.31, 1.15], [9.665, 5.587, 4.512], [1.838, 7.671, 5.141], [7.137, 7.129, 0.451], [0.024, 7.752, 10.118], [8.858, 6.412, 8.611], [10.399, 7.979, 2.648], [8.305, 7.689, 6.008], [8.507, 3.422, 7.981], [3.923, 10.031, 3.924], [7.394, 6.94, 3.614], [4.989, 7.404, 2.452], [6.279, 2.069, 6.575], [4.312, 5.334, 8.134]], "Ca": [[7.314, 3.459, 1.748], [5.393, 10.257, 1.059], [3.825, 2.441, 9.286]], "N": [[1.646, 10.363, 1.899], [4.401, 1.525, 6.541], [8.008, 8.619, 4.435], [9.837, 3.577, 9.321], [7.832, 5.126, 7.89], [7.198, 2.104, 8.122], [5.941, 7.707, 9.474], [5.359, 6.077, 6.668], [4.1, 6.463, 1.006], [10.255, 10.413, 6.791], [7.595, 0.999, 5.499], [1.133, 7.538, 1.226], [10.346, 0.749, 9.729], [0.982, 4.706, 7.309], [0.223, 6.27, 9.109], [6.699, 8.104, 2.023], [7.025, 8.642, 7.068], [8.593, 7.75, 9.902], [4.075, 1.072, 2.84], [0.392, 4.082, 4.516], [6.755, 5.455, 0.981], [7.93, 5.953, 5.21], [3.507, 9.009, 10.275], [9.559, 2.745, 6.586], [3.743, 3.879, 4.666], [10.356, 2.334, 1.431], [2.639, 9.976, 5.264], [3.519, 6.878, 8.681]], "O": [[9.273, 6.591, 3.023], [0.89, 8.926, 9.059], [4.765, 4.531, 9.664], [1.844, 7.85, 6.9], [9.498, 9.407, 1.916], [4.733, 3.885, 1.834], [1.795, 2.449, 3.022], [1.754, 4.524, 10.282], [3.65, 3.885, 7.432], [8.628, 2.734, 3.52], [5.576, 6.409, 3.785], [5.558, 1.721, 10.388], [0.444, 6.532, 5.324], [8.092, 2.062, 0.17], [9.468, 7.382, 7.224], [5.336, 9.666, 4.796], [1.872, 2.459, 6.105], [7.108, 10.278, 9.767], [2.681, 2.163, 0.716], [2.258, 0.186, 7.946], [0.751, 8.671, 4.087], [1.895, 4.883, 2.257], [10.228, 1.03, 4.517], [2.915, 6.355, 4.535], [3.769, 8.687, 2.677], [6.187, 2.63, 3.701], [4.187, 9.205, 7.414], [6.393, 3.731, 6.039], [7.314, 0.539, 2.724]], "Si": [[0.64, 4.663, 8.993], [6.941, 1.438, 9.603], [3.449, 2.941, 6.129], [7.45, 1.677, 3.89], [6.935, 5.202, 6.464], [2.585, 1.267, 2.11], [0.568, 10.414, 8.35], [5.158, 5.023, 0.738], [9.318, 1.194, 6.021], [0.568, 3.513, 6.185], [9.702, 2.25, 10.293], [4.326, 7.548, 10.016], [3.454, 0.055, 6.673]]}}, "run_times": ["melt and quench on the learned potential PET-MAD-S 1.6 (with VASP's single points, to correct its pressure), 6 runs (99 to 102 atoms): 6,144 to 6,447 s each on 4 vCPUs (AMD EPYC).", "r²SCAN+rVV10 relaxation in VASP, 6 runs (99 to 102 atoms): 198 to 460 s each on 16 vCPUs (AMD EPYC).", "r²SCAN response to a field in VASP, 4 runs (99 to 102 atoms): 725 to 1,109 s each on 16 vCPUs (AMD EPYC).", "r²SCAN+rVV10 force constants in VASP, 4 runs (99 to 102 atoms): 398 to 531 s each on 16 vCPUs (AMD EPYC).", "r²SCAN+rVV10 elastic constants in VASP, 6 runs (99 to 102 atoms): 427 to 1,026 s each on 16 vCPUs (AMD EPYC, Intel Xeon).", "HSE06 levels in VASP, 4 runs (99 to 102 atoms): 128 to 185 s each on 16 vCPUs (AMD EPYC, Intel Xeon).", "r²SCAN optical spectrum in VASP, 4 runs (99 to 102 atoms): 364 to 415 s each on 16 vCPUs (AMD EPYC)."]}